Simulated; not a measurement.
{"formula": "Sc3IrCu2Al3", "space_group": "P-62m", "property": "optical response and colour of a metal", "method": {"name": "r²SCAN", "program": "dft", "known_error": "In our tests on 21 metals, its reflectance near 633 nm missed the measured one by 4 percentage points in the median, but by 19 to 28 in copper, TiN and AuAl₂, and in an earlier test by 38 in VN."}, "notes": ["The spectrum is that of independent particles, without local fields or spin–orbit coupling. The free electrons' damping isn't calculated, but taken as 0.1 eV. The transitions between bands are smeared by 0.1 eV, and their lifetimes, which would smooth peaks and dips, are left out.", "A reflectance is a flat surface's at normal incidence, and the colour is that of its mirror reflection in daylight. They and ε are means over polarisations. The film is free-standing and has that mean ε, and the sunlight is AM1.5G. The sphere is far smaller than the wavelength, and a value for a range is a mean over photon energy. The dip is the lowest clear local minimum from 390 to 750 nm, and its place is only rough.", "r²SCAN puts the filled d bands of Cu too high, so any transitions from them begin too low, in a true metal by some tenths of an eV.", "The lowest plasmon is taken as the first energy at which ε₁ rises through zero with an ε₂ under 2, or under 5 if that zero is sharp. The strongest peak of energy loss can lie far higher. Over 8 eV ε₁ often grazes zero, so the plasmon can be many eV wide, and another zero could have counted. Its energy hasn't been tested against measurement."], "structure": {"cell": {"a": 6.567, "c": 4.091}, "sites": [["Sc", "3f", 0.4161, 0, 0], ["Ir", "1a", 0, 0, 0], ["Cu", "2d", "1/3", "2/3", 0.5], ["Al", "3g", 0.7579, 0, 0.5]], "relaxed_in": "r²SCAN", "starting_structure": "a calculated one from the Open Quantum Materials Database"}, "values": {"unscreened_plasma_energy_of_free_electrons_eV": 3.67, "least_unscreened_plasma_energy_over_polarisations_eV": 3.15, "polarisation_of_plasmon_and_onset": "along c", "lowest_plasmon_eV": 15.15, "interband_onset_eV": null, "reflectance_percent": {"450 nm": 43, "550 nm": 51, "633 nm": 52, "650 nm": 50}, "permittivity_at_633_nm": {"ε1": -1.2, "ε2": 17}, "dip_in_reflectance": {"wavelength_nm": 420, "reflectance_percent": 39}, "interband_ε2": {"0.5 eV": 91, "0.75 eV": 48, "1 eV": 33, "1.25 eV": 15, "1.5 eV": 13, "2 eV": 17, "3 eV": 10, "5 eV": 9.5}, "plasmonic_quality_−ε1/ε2_at_633_nm": 0.07, "colour_CIELAB": {"L*": 77, "a*": -1, "b*": 9, "C*": 9}, "sunlight_absorbed_by_an_opaque_piece_percent": 41, "daylight_through_a_10_nm_film_percent": 32, "width_of_hyperbolic_range_eV": 0.0, "absorption_of_a_small_sphere_in_water_um2_per_um3": {"400 to 700 nm": 20, "700 to 1350 nm": 7.9}, "mean_interband_ε2_from_800_to_2500_nm": 35}, "ground_state": {"method": "r²SCAN", "program": "dft", "energy_above_hull_meV_per_atom": 56, "magnetic_order": "none"}, "notes_on_the_results": {"notes": ["The free electrons' plasma energy is 3.67 eV (3.1 across c and 4.5 along c). The plasmon is given for light polarised along c, where the crystal conducts best. That polarisation's ε₁ first rises through zero at 1.71 eV, but with an ε₂ of 8.7 that is too damped to count as a plasmon. The lowest zero that is sharp, or has little loss, is the plasmon at 15.15 eV.", "Up to 8 eV, the mean ε₂ of the transitions between bands has local peaks of 17 at 2.0 eV and 9.3 at 4.9 eV. For light polarised along c, the ε₂ of the transitions between bands is already over 1 at 0.3 eV, the lowest energy that is looked at, so no onset is given. A clear window, in which it stays under 1 just above the plasmon, is looked for only where the plasmon lies under 5 eV.", "At 633 nm, by axis, ε is −3.6 + 19i across c and 3.5 + 13i along c. Depending on the polarisation, it reflects 57% across c and 42% along c, a contrast of 15 points.", "Between 0.5 and 5 eV, a small sphere of it in water absorbs with its most prominent peak at 3.85 eV, where its cross-section for each volume is 47 μm² per μm³ and ε is −0.59 + 7.2i for the polarisation that absorbs most. The sphere's plasmon needs ε₁ near −3.5 and a small ε₂.", "From 1.72 eV to 2.86 eV, ε₁ is negative for one polarisation and positive for another, and that is the widest of several such stretches. But to count as hyperbolic it has to be larger in size than ε₂ in both, and no such range is 0.05 eV wide. Within that stretch it comes nearest at 2.00 eV, where ε is −4.7 + 19i across c and 3.2 + 13i along c."]}, "run_times": {"this_property": ["r²SCAN single point with independent-particle optics (9 atoms, 539 k-points, 116 bands, k·p interpolation between the k-points): 80 s on 4 vCPUs (AMD EPYC)."]}}